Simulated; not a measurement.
{"formula": "Ag4MnSb2S6", "space_group": "P2_1/c", "property": "altermagnetism and spin splitting", "method": {"name": "r²SCAN", "program": "dft", "known_error": "Its classing of a given order agreed with a second analysis for all 137 antiferromagnets in our tests, and r²SCAN overstated the largest splitting by 40% in the one metal that we set against photoemission (Yang et al., arXiv:2405.12575)."}, "notes": ["These values belong to the calculated collinear order, which may well not be the real one, and another order would have others.", "A mean splitting is over a k-mesh with points where symmetry allows no splitting, which in our tests made it typically 5% too low, and can hide most of a small one.", "The search can miss an order that alternates from cell to cell, which would be no altermagnet. In our tests on 166 altermagnets that such a search had put below all other sorts of order, a missed one cut that lead by over 25% in a quarter of them, and lay below the altermagnet in two.", "The remaining notes are on the crystal's structure and ground state.", "r²SCAN can choose the wrong magnetic order, or give one to a crystal that really has none."], "caution": "The crystal's structure or ground state is in some doubt; see the notes after the results.", "structure": {"cell": {"a": 6.667, "b": 8.03, "c": 12.294, "beta": 120.91}, "sites": [["Ag", "4e", 0.2491, 0.2009, 0.3198], ["Ag", "4e", 0.2595, 0.5336, 0.022], ["Mn", "2a", 0, 0, 0], ["Sb", "4e", 0.3436, 0.6548, 0.3116], ["S", "4e", 0.101, 0.592, 0.7236], ["S", "4e", 0.2591, 0.2374, 0.6039], ["S", "4e", 0.3463, 0.6747, 0.514]], "relaxed_in": "r²SCAN", "starting_structure": "a measured one from the Crystallography Open Database"}, "values": {"is_altermagnet": true, "largest_spin_moment_within_a_sphere_μB": 4.37, "wave_type": "d", "mean_splitting_in_the_top_1_eV_of_filled_states_eV": 0.028, "mean_splitting_in_the_bottom_1_eV_of_empty_states_eV": 0.036, "largest_splitting_in_those_filled_states_eV": 0.196, "is_clearly_below_other_sorts_of_order": false, "best_other_order_less_best_altermagnet_meV_per_magnetic_atom": 0.1}, "ground_state": {"method": "r²SCAN", "program": "dft", "energy_above_hull_meV_per_atom": 17, "magnetic_order": "antiferromagnetic"}, "notes_on_the_results": {"notes": ["In the calculated order, spins are parallel out to 6.67 Å, and opposed in all of the Mn–Mn pairs at 7.34 Å and in all at 7.50 Å. The real crystal's pattern can be another.", "It is an altermagnet, of d-wave type. No translation or inversion takes one spin's atoms to the other's, but a twofold screw rotation does. So the two spins' bands are split, with a sign that changes across two surfaces through Γ. Of the orders that were searched, the best that isn't an altermagnet lies within 0.5 meV per Mn of it, which is too close to rank. That compares the best order of each sort on the structure and k-points of the search's rougher runs, and so leaves out what each gains by relaxing. Some planes of its magnetic atoms lie 6.4 Å apart, and with the spins reversed in every other period across those it would be no altermagnet. With no atom moved, that order lies 1.9 meV per Mn higher. The energy that is given for the best other order counts that one too.", "The splittings leave out spin–orbit coupling, and are between each band and the same band of the other spin at its k-point. The largest splitting found in the top 1 eV of the filled states is 0.20 eV, between −1.10 and −0.91 eV from the valence top, at a point near k = (0.2, 0.36, −0.22). Bands are paired in order of energy, which understates a splitting where they cross. Here k is in the reciprocal axes of the conventional cell.", "The remaining notes are on the crystal's structure and ground state.", "Without a U, the gap in r²SCAN of a compound with moments on an open d shell can be several times too narrow."]}, "run_times": {"this_property": ["r²SCAN single point, 2 runs (spin-polarised): 16 s (26 atoms, 24 k-points) and 25 s (52 atoms, 12 k-points) on 16 vCPUs (AMD EPYC)."]}}